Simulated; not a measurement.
{"material": "CrGe on Ga₂AsP(001)", "family": "semiconductors under one contact", "design": {"semiconductor": "Ga2AsP", "face": "(001)", "contact": "CrGe"}, "method": "Our DFT code. The contact is strained by up to 7% to fit the semiconductor's face, in up to eight orientations. For each, the learned potential PET-MAD searches where the two crystals end and how their outer atoms lie. Cells are ranked by its interface energy plus its energy for straining 1 nm of the contact. The lowest four, of those within 0.4 J/m² of the lowest, are relaxed in r²SCAN with PAW at 480 eV. Each alternates semiconductor and contact, with no vacuum and two interfaces, which are searched separately. Unless the face is polar, its barrier is the mean of the two. The electrostatic potential in the semiconductor's middle places the bulk's HSE06 band edges against r²SCAN's Fermi level, and the result is the mean over the cells. A cell's k-mesh is shifted to leave out the zone's centre and its other high-symmetry points, so that r²SCAN's narrow gap holds the Fermi level back less. VASP supplied the edges' small steps from the k-mesh to the true extrema, and the valence edge's rise by spin–orbit coupling.", "check_against_measurements": {"summary": "The calculated electron barriers were compared with 84 published values, for cleanly laid metals and a few silicides on 16 semiconductors, and their difference between two semiconductors under one contact was 0.42 eV off (root mean square), or 0.38 eV without two partly finished cases. Diamond, SiC, GaN and ZnO were then set aside, as their barriers had been 0.6 to 1.2 eV off in separate checks of changing the contact, and on the other eleven it was 0.30 eV off, against 0.58 eV for predicting none, with barriers that were 0.16 eV too low on average, and nearly 0.4 eV on ZnS, ZnTe and CdTe. The difference between two contacts on one III–V crystal was worse than predicting none, and so was that between two nitrides or other such compounds on Si or Ge. On Ge, counting a later comparison, six of the seven contacts that were calculated under 0.35 eV measure 0.49 to 0.60. The ordered alloys, InAs, GaSb, AlSb, AlP, BP, BAs, BeTe, CdSe, the polar faces of CdS, compound contacts on any of these but Si and Ge, hole barriers, interface energies and the effect of changing the face are unchecked.", "properties": {"electron barrier": {"bar": "missed, with an error in a change of 0.42 eV, against a bar of 0.40 and 1.50 for predicting no change, once two partly finished cases are counted", "least_change_taken_as_resolved": "0.45 eV"}}, "failed": {"a barrier's change between two contacts on one III–V crystal": "an error in a change of 0.22 eV, against a bar of 0.40 and 0.17 for predicting no change", "a barrier's change between two nitrides or other such compounds on Si or Ge": "an error in a change of 0.36 eV, against a bar of 0.40 and 0.26 for predicting no change"}}, "no_result": "2 of its 2 cells gave no result, as their electrons didn't reach self-consistency, their distances or energies were impossible, or their runs were lost.", "run_times": ["structure search with the learned potential PET-MAD, 2 runs (208 to 219 atoms): 1,449 to 1,464 s each on 16 vCPUs (AMD EPYC)."]}